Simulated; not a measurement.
{"formula": "C14H12Br4", "space_group": "P-1", "property": "effective masses", "method": {"name": "r²SCAN+rVV10 without spin–orbit coupling or phonons, as the bare bands' conductivity masses, averaged over each edge's carriers at 300 K", "program": "The DFT code and BoltzTraP2 26.3.1", "known_error": "We have no test on crystals of molecules, whose masses depend strongly on the functional, and whose real carriers often hop as small polarons."}, "notes": ["A carrier's mass is the harmonic mean over directions.", "The distance to the next band is the least at one k-point, among the states within 0.1 eV of the edge.", "Coordinates of k are in the reciprocal axes of the conventional cell.", "The remaining notes are on the crystal's structure and ground state.", "In a crystal of molecules, the gap in r²SCAN+rVV10 was typically 35 to 45% narrower than by G₀W₀ in our tests."], "values": {"electron_mass_mₑ": 1.1, "electron_masses_by_direction_mₑ": {"at 7° from [101]": 0.76, "at 22° from the normal to the bc plane": 1.1, "at 18° from b": 2.3}, "electron_density_of_states_mass_mₑ": 1.2, "effective_density_of_conduction_states_at_300_K_per_cm3": 3.2e+19, "conduction_bottom_at": "zone-boundary point k = (0.5, 0.5, 0.5)", "distance_to_the_next_conduction_band_eV": 0.54, "hole_mass_mₑ": 2.1, "hole_masses_by_direction_mₑ": {"at 22° from the normal to the bc plane": 0.97, "at 14° from b": 3.9, "at 6° from the normal to the ab plane": 6.7}, "hole_density_of_states_mass_mₑ": 2.9, "effective_density_of_valence_states_at_300_K_per_cm3": 1.3e+20, "valence_top_at": "zone-boundary point k = (0, 0.5, 0.5)", "distance_to_the_next_valence_band_eV": 0.47}, "structure": {"cell": {"a": 6.591, "b": 7.123, "c": 8.695, "alpha": 84.59, "beta": 77.98, "gamma": 64.51}, "sites": [["C", "2i", 0.0172, 0.091, 0.4745], ["C", "2i", 0.0918, 0.7864, 0.6465], ["C", "2i", 0.1579, 0.143, 0.5479], ["C", "2i", 0.2304, 0.8383, 0.7159], ["C", "2i", 0.2639, 0.021, 0.6655], ["C", "2i", 0.3432, 0.7025, 0.841], ["C", "2i", 0.4086, 0.0836, 0.7392], ["H", "2i", 0.0661, 0.6472, 0.6851], ["H", "2i", 0.1843, 0.2816, 0.5089], ["H", "2i", 0.2561, 0.6086, 0.8988], ["H", "2i", 0.3757, 0.7814, 0.9276], ["H", "2i", 0.4422, 0.0447, 0.2274], ["H", "2i", 0.4577, 0.198, 0.6702], ["Br", "2i", 0.2323, 0.2269, 0.9431], ["Br", "2i", 0.3464, 0.51, 0.2517]], "relaxed_in": "r²SCAN+rVV10", "starting_structure": "a measured one from the Crystallography Open Database"}, "ground_state": {"method": "r²SCAN+rVV10", "program": "dft", "energy_above_hull_meV_per_atom": 108, "magnetic_order": "none"}, "run_times": {"this_property": ["r²SCAN+rVV10 single point with band energies, 5 runs (30 atoms, 40 k-points): from 11 s (bands at 85 k-points) to 21 s (bands at 320 k-points) on 16 vCPUs (AMD EPYC), summing to 77 s.", "BoltzTraP2, band interpolation and Boltzmann transport (30 atoms, 3 bands, 600 irreducible k-points): 6 s on 4 vCPUs (AMD EPYC).", "Together these used 21 vCPU-minutes."]}}